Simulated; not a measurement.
{"step": "Al(C2H5)* → Al* + C2H5*", "face": "η₂-CuAl(001)", "about": "Part of a network of reactions for the thermal atomic layer deposition of CuAl on itself. The slab was cut from the crystal at rev-vdW-DF2's lattice (a = 12.064, b = 4.085, c = 6.914 Å), and is 11.3 Å thick, with its lowest 70% of atoms held and Al and Cu outermost. That cell is monoclinic, with β = 124.9°. In rev-vdW-DF2 it had the lowest surface energy of 43 endings of 6 low-index faces that aren't polar, each in its smallest cell, at chemical potentials midway between those of the film's equilibria with its two neighbouring solids. In rev-vdW-DF2's tests of this slab with Cl, CO and an adatom, a finer k-mesh than the energies' moved an energy of adsorption by up to 0.02 eV (1.6%), a wider cell (where the site was the same) by 0.01 eV (1.1%), and more held layers by 0.05 eV (3.6%), where the percentages are of those energies' mean size. The film is taken to be this form of the crystal, though it may grow in another, or be amorphous.", "method": "Plane-wave PAW DFT in our DFT code. rev-vdW-DF2 made the structures and vibrations, from starts that learned potentials proposed, and r²SCAN+rVV10, optB88-vdW and RPBE are single points on those structures. optB88-vdW is close kin to rev-vdW-DF2, so their agreement shows little, and RPBE has no dispersion, so it binds large fragments too weakly. A star marks what is adsorbed. Each fragment is alone in its cell on a clean face, where a film that grows is crowded and rough. Energies are electronic, with no zero-point energy unless they say so. The slab is Al60Cu55, with its lowest 80 atoms held, in a cell of 1.23 nm² by 30 Å, with a dipole correction. Its k-mesh is 2×2 shifted for structures and 3×3 shifted for energies, which are extrapolated from a Gaussian smearing of 0.2 eV. Each energy had a search for lower electronic states. rev-vdW-DF2's also tested for a magnet, and the other methods have spin only where it found one. Wavenumbers are with the slab held still, so by the reduced mass the stretch of a bond to one of its atoms is too low, by up to about half where that atom is much the lighter. Reactants and products are each at their lowest found, and apart, from runs that aren't among those timed here. Atoms count as bonded within 1.22 times the sum of their covalent radii plus 0.1 Å, and hollows of different stacking aren't told apart.", "search": "The learned potential PET-MAD began 18 scans and 40 guesses with the bonds half made, and refined the lowest, which it also tried at 24 other places. Another learned potential climbed from 32 copies of the lowest tops. DFT tried 3 of the lowest paths, and a lower one may exist. Moves between sites and conformers are taken to be faster than the step. One calculator jumped between all these structures, which is the likely cause of any warning on its trajectory's energy.", "known_errors": ["Against 15 barriers of small molecules on Ru, Rh, Ir and NiAl, derived from measurements (three are those of functionals that match molecular beams, one of them RPBE), the mean absolute error was 0.41 eV (46% of the mean size) in rev-vdW-DF2, 0.50 (55%) in r²SCAN+rVV10, 0.35 (39%) in optB88-vdW and 0.16 (18%) in RPBE. On average rev-vdW-DF2 put the 7 from the gas 0.56 eV (77%) too low, the 5 splittings on the surface 0.29 eV (31%) too low and the 3 recombinations 0.28 eV (22%) too high. In rev-vdW-DF2, 29 differences between them of over 0.2 eV (0.87 on average) were 58% off, and 86% had the right sign. So rev-vdW-DF2 missed our pass mark (0.2 eV and 25%, with differences under 50% off and 85% right in sign). RPBE met it. Trends between faces are barely tested. No measured case had a halogen, a precursor or a large ligand, or was on Mo or a silicide.", "In all 26 whole reactions that were checked against tabulated enthalpies (of metal halides, carbonyls and RuO₄), all four methods put the way from the gaseous precursor to the film too far uphill, by a mean 1.6 to 1.9 eV a molecule (47% to 57% of the mean size). Their spread doesn't show this error, and how it's shared among the steps is unknown.", "A random 162 steps were searched again on PET-MAD alone, about three times as hard and from another seed. In rev-vdW-DF2 its top was over 0.1 eV lower (about 14% of a typical barrier) in 24, and that much higher in 11. Only 10 of the lower ones were converged saddles that lead to the products, and those were at most 0.5 eV lower.", "As a test of the program alone, VASP made r²SCAN+rVV10 single points on the same structures for 1099 steps of smaller fragments without spin. Its barriers differed from our DFT code's by a mean 0.004 eV (0.6% of their mean size), and by at most 0.03."], "outcome": "The top is a saddle that was converged on DFT's forces, with a negative curvature along its mode. DFT relaxations from its two sides gave the structures before and after it. Those could stop at 0.05 eV/Å, so either may be a shelf and no true minimum.", "top_above_the_reactants_eV": {"rev-vdW-DF2": 0.32, "r²SCAN+rVV10": 0.36, "optB88-vdW": 0.32, "RPBE": 0.64, "range": "0.32 eV, 78% of their mean size (0.04 eV without RPBE)"}, "reaction_energy_eV": {"rev-vdW-DF2": -0.22, "r²SCAN+rVV10": -0.18, "optB88-vdW": -0.24, "RPBE": 0.0, "range": "0.24 eV, 150% of their mean size (0.06 eV without RPBE)", "signs": "too near zero to tell"}, "rates": {"about": "By transition-state theory, at kT/h over the highest in free energy of the top and the two sides, with no tunnelling, diffusion or count of equivalent paths. Where two fragments meet, a constant is per site, and is to be multiplied by both coverages. The adsorbate's atoms vibrate harmonically on a rigid slab, with imaginary modes and those under 50 cm⁻¹ raised to that, which understates the entropy of what is loosely bound.", "°C": [200, 300, 400], "forward": {"rev-vdW-DF2_zero_point_change_to_the_top_eV": -0.03, "rev-vdW-DF2_prefactor_over_the_top_at_300_°C_per_s": "7.9e+11", "log10_rate_constant_per_s": {"rev-vdW-DF2": [8.7, 9.3, 9.7], "r²SCAN+rVV10": [8.3, 8.9, 9.4], "optB88-vdW": [8.8, 9.3, 9.7], "RPBE": [5.4, 6.5, 7.3], "range": [3.4, 2.8, 2.4], "range_without_RPBE": [0.5, 0.4, 0.3]}}, "backward": {"rev-vdW-DF2_zero_point_change_to_the_top_eV": -0.01, "rev-vdW-DF2_prefactor_over_the_top_at_300_°C_per_s": "2.6e+12", "log10_rate_constant_per_s": {"rev-vdW-DF2": [6.8, 7.8, 8.5], "r²SCAN+rVV10": [6.8, 7.8, 8.5], "optB88-vdW": [6.6, 7.6, 8.3], "RPBE": [5.7, 6.9, 7.7], "range": [1.1, 0.9, 0.8], "range_without_RPBE": [0.2, 0.2, 0.2]}}}, "in_rev-vdW-DF2": {"apart": {"Al(C2H5)*": "Al to 3 Al and 1 Cu", "Al*": "Al to 3 Al and 2 Cu", "C2H5*": "C to 1 Al"}, "along_the_path": {"before": {"eV_against_the_top_on_the_structures_mesh": -0.11, "parting_Al1–C2_Å": 2.19, "bonded": "Al to 3 Al and 2 Cu; C to 1 Al"}, "top": {"eV_against_the_top_on_the_structures_mesh": 0.0, "parting_Al1–C2_Å": 3.22, "bonded": "Al to 2 Al and 1 Cu; C to 1 Al"}, "after": {"eV_against_the_top_on_the_structures_mesh": -0.43, "parting_Al1–C2_Å": 4.55, "bonded": "Al to 3 Al and 2 Cu; C to 1 Al"}}, "at_the_top": {"bonds_to_the_slab_Å": {"Al1–Al(s)": [2.53, 2.54], "Al1–Cu(s)": [2.86], "C2–Al(s)": [2.03]}, "own_bonds_Å": {"C2–H3": 1.11, "C2–H4": 1.11, "C2–C5": 1.52, "C5–H6": 1.1, "C5–H7": 1.1, "C5–H8": 1.11}, "bader_charge_e": -0.77, "bader_charges_e": {"Al1": -0.03, "C2": -0.63, "H3": -0.05, "H4": -0.01, "C5": 0.02, "H6": -0.01, "H7": -0.0, "H8": -0.05}, "work_function_eV": {"clean": 4.09, "with_it": 4.15}, "d_band_centre_of_the_bonded_atoms_when_clean_eV": -3.73, "largest_move_of_a_slab_atom_Å": 0.39, "wavenumbers_cm-1": "23i 65 86 133 191 223 240 265 420 543 869 917 992 1135 1191 1340 1373 1425 1438 2853 2861 2903 2931 2960", "structure_Å": "Al1 0.00 0.00 1.59; C2 2.17 -2.27 2.32; H3 1.31 -1.88 2.90; H4 2.24 -3.34 2.63; C5 3.44 -1.52 2.70; H6 3.38 -0.45 2.43; H7 3.66 -1.58 3.78; H8 4.32 -1.95 2.18; Cu(s) 0.31 -0.84 -1.13; Al(s) 1.58 1.23 0.03; Al(s) -2.02 -0.49 0.14; Al(s) 1.73 -2.46 0.35"}}, "run_times": ["a search for a fragment's poses with the learned potential PET-MAD (123 atoms): 857 s on 16 vCPUs (AMD EPYC).", "a search for a step's saddles with the learned potential PET-MAD (123 atoms): 1,807 s on 16 vCPUs (AMD EPYC).", "rev-vdW-DF2 search for a saddle and its ends in our DFT code, with the learned potential PET-MAD choosing the steps, 2 runs (123 atoms): 653 to 2,284 s each on 16 vCPUs (Intel Xeon).", "rev-vdW-DF2 relaxation of a slab in our DFT code (115 atoms): 109 s on 16 vCPUs (Intel Xeon).", "rev-vdW-DF2 single point on a slab in our DFT code, with a search for lower electronic states, 3 runs (115 to 123 atoms): 36 to 521 s each on 16 vCPUs (AMD EPYC).", "r²SCAN+rVV10 single point on a slab in our DFT code, with a search for lower electronic states, 2 runs (115 to 123 atoms): 228 to 231 s each on 16 vCPUs (AMD EPYC).", "optB88-vdW single point on a slab in our DFT code, with a search for lower electronic states, 2 runs (115 to 123 atoms): 135 to 185 s each on 16 vCPUs (Intel Xeon).", "RPBE single point on a slab in our DFT code, with a search for lower electronic states, 2 runs (115 to 123 atoms): 64 to 85 s each on 16 vCPUs (AMD EPYC).", "searches for saddles and their ends with a learned potential, and not DFT (123 atoms): 28 s on one shared H100.", "rev-vdW-DF2 force constants of an adsorbate by finite differences in our DFT code, 2 runs (123 atoms): 544 to 1,031 s each on 16 vCPUs (AMD EPYC)."]}